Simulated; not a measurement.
{"formula": "C14H4N4O2S2", "space_group": "P2_1/c", "property": "electric field gradients and quadrupole couplings", "method": {"name": "r²SCAN+rVV10", "program": "dft", "known_error": "In our tests on 74 crystals, 83 quadrupole couplings of various elements lay typically 10% from the measured ones, and within 25% four times in five, though small ones can be far off."}, "notes": ["The gradients are for atoms at rest. Vzz is the tensor's principal value of largest size. A coupling is the size of eQVzz/h, for the isotope's tabulated quadrupole moment Q (Stone, IAEA, INDC(NDS)-0833, 2021). A site's number counts its element's sites in the structure's order.", "Our tests had no ²H, and no ¹⁴N in a molecule. Where water or a CH₃, NH₃ or NH₄ group turns, a measured coupling is an average, and can be far smaller."], "caution": "Some of these results are doubtful; see the notes after them.", "values": {"sites": {"C1": {"Vzz_1e21_V_per_m2": 2.13, "asymmetry": 0.41}, "C2": {"Vzz_1e21_V_per_m2": -2.06, "asymmetry": 0.92}, "C3": {"Vzz_1e21_V_per_m2": -2.37, "asymmetry": 0.83}, "C4": {"Vzz_1e21_V_per_m2": 2.91, "asymmetry": 0.25}, "C5": {"Vzz_1e21_V_per_m2": 4.3, "asymmetry": 0.11}, "C6": {"Vzz_1e21_V_per_m2": 3.28, "asymmetry": 0.31}, "C7": {"Vzz_1e21_V_per_m2": 3.56, "asymmetry": 0.34}, "H1": {"Vzz_1e21_V_per_m2": 2.75, "asymmetry": 0.04, "isotope": "2H", "quadrupole_coupling_size_MHz": 0.19, "highest_NQR_line_MHz": 0.145}, "H2": {"Vzz_1e21_V_per_m2": 2.81, "asymmetry": 0.04, "isotope": "2H", "quadrupole_coupling_size_MHz": 0.194, "highest_NQR_line_MHz": 0.147}, "O": {"Vzz_1e21_V_per_m2": -19.1, "asymmetry": 0.31, "isotope": "17O", "quadrupole_coupling_size_MHz": 11.8, "highest_NQR_line_MHz": 3.49}, "N1": {"Vzz_1e21_V_per_m2": -7.43, "asymmetry": 0.11, "Vzz_axis": "at 46° to its shortest bond (to C)", "isotope": "14N", "quadrupole_coupling_size_MHz": 3.67, "highest_NQR_line_MHz": 2.85}, "N2": {"Vzz_1e21_V_per_m2": -7.75, "asymmetry": 0.18, "Vzz_axis": "at 45° to its shortest bond (to C)", "isotope": "14N", "quadrupole_coupling_size_MHz": 3.83, "highest_NQR_line_MHz": 3.05}, "S": {"Vzz_1e21_V_per_m2": 19.1, "asymmetry": 0.17, "isotope": "33S", "quadrupole_coupling_size_MHz": 32.1, "highest_NQR_line_MHz": 16.1}}}, "structure": {"cell": {"a": 3.691, "b": 9.544, "c": 16.48, "beta": 100.08}, "sites": [["C", "4e", 0.0429, 0.1377, 0.4652], ["C", "4e", 0.0769, 0.229, 0.9286], ["C", "4e", 0.102, 0.7039, 0.6552], ["C", "4e", 0.1601, 0.5361, 0.0837], ["C", "4e", 0.2119, 0.107, 0.5511], ["C", "4e", 0.3073, 0.6906, 0.2022], ["C", "4e", 0.3307, 0.5627, 0.166], ["H", "4e", 0.4406, 0.7122, 0.2651], ["H", "4e", 0.4878, 0.0209, 0.6998], ["O", "4e", 0.393, 0.1942, 0.5952], ["N", "4e", 0.0494, 0.5729, 0.681], ["N", "4e", 0.263, 0.1164, 0.9628], ["S", "4e", 0.2027, 0.5066, 0.3946]], "relaxed_in": "r²SCAN+rVV10", "starting_structure": "a measured one from the Crystallography Open Database"}, "ground_state": {"method": "r²SCAN+rVV10", "program": "dft", "energy_above_hull_meV_per_atom": 292, "magnetic_order": "none"}, "notes_on_the_results": {"notes": ["By Löwdin's projections, N1's p orbital along the axis of Vzz holds 1.56 electrons, and the two across it 1.19 each on average; N2's p orbital along the axis of Vzz holds 1.56 electrons, and the two across it 1.19 each on average. These counts move charge from anions to cations, so they compare only between sites with like neighbours, and to about 0.03 electron. In our tests such counts followed large changes of a gradient, but not always those of about 10%.", "Where the asymmetry is near 1, Vzz's sign and axis say little.", "The remaining notes are on the crystal's structure and ground state.", "In our tests on crystals of molecules, so narrow a gap in r²SCAN+rVV10 was typically 25 to 40% narrower than HSE06's, which may itself be too narrow."]}, "run_times": {"this_property": ["r²SCAN+rVV10 single point with electric field gradients (52 atoms, 72 k-points): 29 s on 16 vCPUs (Intel Xeon).", "r²SCAN+rVV10 single point (52 atoms, 72 k-points): 34 s on 16 vCPUs (AMD EPYC).", "Together these used 17 vCPU-minutes."]}}